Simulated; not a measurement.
{"formula": "Ba2AgAu", "space_group": "Pmc2_1", "property": "plasma frequency and Fermi velocity", "method": {"name": "r²SCAN", "program": "The DFT code and BoltzTraP2 26.3.1", "known_error": "In our tests on 28 metals, its plasma frequencies missed the measured ones by 13% in the median and were mostly too high, most of all in the magnets Fe and FeSn, at 1.7 and 2.6 times the measured."}, "notes": ["BoltzTraP2 interpolated the bands from 340 irreducible k-points. The sums over the Fermi surface are at 300 K, without spin–orbit coupling. The plasma frequency is Drude's, unscreened. All electrons are taken to have one mean free path λ, which isn't calculated. Correlations that make electrons heavier are left out."], "structure": {"cell": {"a": 4.946, "b": 6.533, "c": 8.59}, "sites": [["Ba", "2a", 0, 0.1124, 0], ["Ba", "2b", 0.5, 0.3784, 0.3652], ["Ag", "2a", 0, 0.3716, 0.6504], ["Au", "2b", 0.5, 0.1287, 0.7204]], "relaxed_in": "r²SCAN", "starting_structure": "a calculated one from the Open Quantum Materials Database"}, "values": {"plasma_frequency_eV": 2.57, "rms_fermi_velocity_1e5_m_per_s": 3.75, "resistivity_times_mean_free_path_1e-16_ohm_m2": 29.8, "lowest_plasma_frequency_eV": 2.4, "highest_plasma_frequency_eV": 2.79, "resistivity_times_mean_free_path_along_best_axis_1e-16_ohm_m2": 25.9, "resistivity_times_mean_free_path_along_worst_axis_1e-16_ohm_m2": 33.9}, "ground_state": {"method": "r²SCAN", "program": "dft", "energy_above_hull_meV_per_atom": 0, "magnetic_order": "none"}, "notes_on_the_results": {"notes": ["The plasma frequency is 2.79 eV along a, 2.50 along b and 2.40 along c, with a root mean square of 2.57. On their own k-mesh, these sums have 0.62 states per eV and atom at the Fermi level.", "The resistivity times λ is 25.9 × 10⁻¹⁶ Ω m² along a, 30.8 along b and 33.9 along c, with a harmonic mean of 29.8."]}, "run_times": {"this_property": ["r²SCAN single point with band energies (8 atoms, 160 k-points, bands at 60 k-points): 39 s on 4 vCPUs (AMD EPYC).", "r²SCAN single point with band energies, 4 runs (8 atoms, 160 k-points): from 15 s (bands at 144 k-points) to 30 s (bands at 320 k-points) on 16 vCPUs (AMD EPYC), summing to 97 s.", "BoltzTraP2, band interpolation and Boltzmann transport, 3 runs (8 atoms, 4 bands): from 3 s (144 irreducible k-points) to 4 s (60 irreducible k-points) on 4 vCPUs (Intel Xeon), summing to 10 s.", "Together these used 29 vCPU-minutes."]}}